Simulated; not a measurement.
{"formula": "Sc2PO", "space_group": "R-3m", "property": "electric field gradients and quadrupole couplings", "method": {"name": "r²SCAN", "program": "dft", "known_error": "In our tests on 74 crystals, 83 quadrupole couplings of various elements lay typically 10% from the measured ones, and within 25% four times in five, though small ones can be far off."}, "notes": ["The gradients are for atoms at rest. Vzz is the tensor's principal value of largest size. A coupling is the size of eQVzz/h, for the isotope's tabulated quadrupole moment Q (Stone, IAEA, INDC(NDS)-0833, 2021)."], "caution": "Some of these results are doubtful; see the notes after them.", "values": {"sites": {"Sc": {"Vzz_1e21_V_per_m2": 1.18, "asymmetry": 0.0, "Vzz_axis": "along c", "isotope": "45Sc", "quadrupole_coupling_size_MHz": 6.28, "highest_NQR_line_MHz": 1.35}, "P": {"Vzz_1e21_V_per_m2": 0.76, "asymmetry": 0.0}, "O": {"Vzz_1e21_V_per_m2": -2.22, "asymmetry": 0.0, "isotope": "17O", "quadrupole_coupling_size_MHz": 1.37, "highest_NQR_line_MHz": 0.412}}}, "structure": {"cell": {"a": 3.464, "c": 16.923}, "sites": [["Sc", "6c", 0, 0, 0.2406], ["P", "3a", 0, 0, 0], ["O", "3b", 0, 0, 0.5]], "relaxed_in": "r²SCAN", "starting_structure": "a guess, made by putting other elements into a known structure and scaling its cell"}, "ground_state": {"method": "r²SCAN", "program": "dft", "energy_above_hull_meV_per_atom": 210, "magnetic_order": "none"}, "notes_on_the_results": {"notes": ["At P and O, a coarser mesh of k-points may change the gradient by up to a quarter, or by 0.04 × 10²¹ V/m² where it is small."]}, "run_times": {"this_property": ["r²SCAN single point with electric field gradients (4 atoms, 16,384 k-points): 14 s on 16 vCPUs (AMD EPYC).", "r²SCAN single point with electric field gradients (4 atoms, 6,912 k-points): 19 s on 4 vCPUs (AMD EPYC).", "Together these used 5.0 vCPU-minutes."]}}